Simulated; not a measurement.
{"formula": "Y2Ti2O7", "space_group": "Fd-3m", "property": "relaxed structure and ground state", "method": {"name": "MS2", "program": "VASP 6.6.1", "in_general": "The crystal is relaxed with density functional theory in VASP, a plane-wave PAW code, using MS2, a meta-GGA functional, with spin. DFT starts from a learned potential's guess (PET-MAD or PET-OMat) where that lies near the starting structure, and from the starting structure too where the guess goes far. A few collinear magnetic orders are tried wherever a moment survives, and the relaxation keeps the starting symmetry unless such an order lowers it. All this is at 0 K, for perfectly ordered crystals, without zero-point energy, spin–orbit coupling, a Hubbard U or long-range dispersion forces. VASP gives the energies, forces and stresses, and our own optimiser moves the atoms and the cell, with the stress corrected for the finite cutoff. In our tests, runs on one structure settled in states up to 0.17 eV per atom apart, and volumes were up to 8% too small."}, "values": {"volume_Å3_per_atom": 11.67, "density_g_per_cm3": 4.99, "formation_energy_eV_per_atom": -3.478, "band_gap_eV": 3.26, "least_direct_gap_eV": 3.29, "magnetic_order": "none"}, "structure": {"origin_choice": 2, "cell": {"a": 10.089}, "sites": [["Y", "16c", 0, 0, 0], ["Ti", "16d", 0.5, 0.5, 0.5], ["O", "8a", 0.125, 0.125, 0.125], ["O", "48f", 0.4201, 0.125, 0.125]], "relaxed_in": "MS2", "starting_structure": "a measured one from the Crystallography Open Database", "before_relaxation": {"space_group": "Fd-3m", "origin_choice": 2, "cell": {"a": 10.099}, "sites": [["Y", "16c", 0, 0, 0], ["Ti", "16d", 0.5, 0.5, 0.5], ["O", "8a", 0.125, 0.125, 0.125], ["O", "48f", 0.4247, 0.125, 0.125]]}}, "measured": ["Measured at 293 K: a = 10.099 Å (Chtoun et al., European Journal of Solid State and Inorganic Chemistry 34, 553, 1997; COD 4030878). The relaxed volume is 0.3% smaller. In the measured cell, the relaxed fractional coordinates put every atom within 0.05 Å of its measured place."], "notes_on_the_results": {"notes": ["Relaxed Y₂Ti₂O₇: space group Fd-3m, 22 atoms in the primitive cell, 11.67 Å³ per atom, 4.99 g/cm³", "Neighbours: Y has 8 O (2 at 2.18 and 6 at 2.48 Å, the nearest two 180° apart). Ti has 6 O at 1.96 Å [TiO₆ octahedron, angles 83 to 97°]. O1 has 4 Y at 2.18 Å. O2 has 2 Ti at 1.96 Å (131° apart) and 2 Y at 2.48 Å. The shortest Y–Y distance is 3.57 Å, Y–Ti 3.57 Å and Ti–Ti 3.57 Å.", "Formation energy: −3.478 eV per atom, from hcp Y (space group P6_3/mmc, ferromagnetic in MS2, unlike the real metal), hcp Ti (space group P6_3/mmc) and O₂ molecules.", "Magnetism: no moments survive from a start with parallel spins.", "Band gap (MS2): 3.26 eV, indirect, from X to Γ. The least direct gap is 3.29 eV, at Γ."]}, "run_times": {"this_calculation": ["VASP, MS2 single point, 2 runs (22 atoms): 5.3 min (3×3×3 k-mesh, spin-polarised, light settings) and 5.8 min (5×5×5 k-mesh) on 4 vCPUs (AMD EPYC).", "The learned potential PET-OMat, finite-difference Hessian to precondition DFT's relaxation (22 atoms): 9 s on 4 vCPUs (AMD EPYC).", "VASP, MS2 relaxation (22 atoms, 3×3×3 k-mesh, 3 steps): 8.1 min on 4 vCPUs (AMD EPYC).", "VASP, MS2 single point with band energies (22 atoms, 4×4×4 k-mesh, bands at 25 k-points): 16 min on 4 vCPUs (AMD EPYC).", "Together these used 2.4 vCPU-hours."]}}